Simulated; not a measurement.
{"formula": "K3U2TiS6", "space_group": "C2/m", "property": "plasma frequency and Fermi velocity", "method": {"name": "r²SCAN", "program": "The DFT code and BoltzTraP2 26.3.1", "known_error": "In our tests on 28 metals, its plasma frequencies missed the measured ones by 13% in the median and were mostly too high, most of all in the magnets Fe and FeSn, at 1.7 and 2.6 times the measured."}, "notes": ["BoltzTraP2 interpolated the bands from 546 irreducible k-points. The sums over the Fermi surface are at 300 K, without spin–orbit coupling. The plasma frequency is Drude's, unscreened. All electrons are taken to have one mean free path λ, which isn't calculated. Correlations that make electrons heavier are left out.", "In reality an actinide's 5f bands are much changed by spin–orbit coupling and by correlation, which are left out, so these figures are only a rough guide wherever those bands reach the Fermi level.", "These are the figures of the magnetic order that is given, and can change much with that order.", "The remaining notes are on the crystal's structure and ground state.", "A partly filled 5f shell has several states in r²SCAN, and a calculation can end in one that is up to 0.1 eV per atom above the lowest, with another gap and another ranking of the magnetic orders.", "The ground state's moments on uranium are the spins alone, without the orbital moments that spin–orbit coupling brings. The real moments on uranium, and their order, may be quite different, or they may vanish.", "r²SCAN puts the filled 5f levels of uranium too high and the empty ones too low, which can close a gap, and then makes its magnetic order unreliable.", "Without a U, r²SCAN can turn an insulating sulfide or selenide with moments into a metal, as r²SCAN did GaV₄S₈ in our tests, though most such metals had no gap in HSE06 either.", "r²SCAN can give a metal moments that are too large, or that the real one lacks, and can choose the wrong order."], "caution": "The crystal's structure or ground state is in some doubt; see the notes after the results.", "values": {"plasma_frequency_eV": 1.32, "rms_fermi_velocity_1e5_m_per_s": 2.6, "resistivity_times_mean_free_path_1e-16_ohm_m2": 76.7, "lowest_plasma_frequency_eV": 0.29, "highest_plasma_frequency_eV": 1.63, "resistivity_times_mean_free_path_along_best_axis_1e-16_ohm_m2": 50.7, "resistivity_times_mean_free_path_along_worst_axis_1e-16_ohm_m2": null, "spin_polarisation_of_current_percent": 100}, "structure": {"cell": {"a": 6.895, "b": 11.943, "c": 7.686, "beta": 107.41}, "sites": [["K", "2a", 0, 0, 0], ["K", "4g", 0, 0.3331, 0], ["U", "4h", 0, 0.1667, 0.5], ["Ti", "2d", 0, 0.5, 0.5], ["S", "4i", 0.2486, 0, 0.7002], ["S", "8j", 0.2259, 0.3409, 0.7004]], "relaxed_in": "r²SCAN", "starting_structure": "a calculated one from the Alexandria database"}, "ground_state": {"method": "r²SCAN", "program": "dft", "energy_above_hull_meV_per_atom": 34, "magnetic_order": "ferromagnetic", "kind_of_order_is_decided_in_this_method": false}, "notes_on_the_results": {"notes": ["The plasma frequency is 1.63 eV along b, 1.56 along a and 0.29 normal to the ab plane, with a root mean square of 1.32.", "The resistivity times λ is 50.7 × 10⁻¹⁶ Ω m² along b, 53.6 along a and 1400 normal to the ab plane, with a harmonic mean of 76.7. A product of over 999 isn't given as a value, since it is only rough, and the k-mesh's noise can make it far too low.", "The mean plasma frequency is 1.32 eV for the majority spin and 0.00 eV for the minority spin, which add in squares. In these sums the two spins have 0.25 and 0.00 states per eV and atom. With one relaxation time, the current's spin polarisation is 100%, in favour of the majority spin.", "The remaining notes are on the crystal's structure and ground state.", "The magnetic order is undecided, since the lowest states are too close to rank with confidence."]}, "run_times": {"this_property": ["r²SCAN single point with band energies, 5 runs (12 atoms, 294 k-points, spin-polarised): from 72 s (bands at 320 k-points) to 1.8 min (bands at 546 k-points) on 16 vCPUs (Intel Xeon), summing to 6.9 min.", "BoltzTraP2, band interpolation and Boltzmann transport, 3 runs (12 atoms, 6 bands): from 3 s (77 irreducible k-points) to 3 s (546 irreducible k-points) on 4 vCPUs (AMD EPYC), summing to 9 s.", "Together these used 1.9 vCPU-hours."]}}